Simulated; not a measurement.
{"film": "amorphous In–Zn oxide (In:Zn = 1:5)", "defect": "an oxygen vacancy", "series": "Oxygen vacancies in amorphous In–Zn oxide (In:Zn = 1:5), from site to site", "method": "Plane-wave PAW DFT in our DFT code, at the one k-point (¼, ¼, ¼) and at the film's own fixed lattice. r²SCAN found the structures, with the middle of a smooth cutoff at 330 eV in the searches and then at 540 eV. HSE06, DD-PBE0 and HISS are single points at those structures, at 510 eV. DD-PBE0 has 1/ε∞ = 0.253 of exact exchange, by the film's calculated ε∞, and HISS is a double range-separated hybrid. An even number of electrons was relaxed without spin, and then tested for a lower magnetic state in r²SCAN, but in the hybrids only at saddles with a narrow gap. \"HSE06, relaxed\" is no single point, but has each structure converged again in HSE06. At each charge DFT relaxed starting structures about the site, and for a full shell that stayed there a learned potential proposed more. The lowest form at the site was taken, which needn't be the lowest in the cell. Where hops were searched, it then settled, step by step, into any lower minimum that it reaches with its electrons kept, either over less than 0.2 eV or, if that minimum is no hop away, by a way no higher than its lowest hop. Values are for the settled form unless they say otherwise. A vacancy lies at that O site of the perfect film which is left over when all O are matched to those by the least movement, so it can move while trapped electrons stay on some of the same metals. An ionised one often settles at another site, and its main level then includes that move. Annealing, which wasn't done, would let an ionised one find lower sites and the glass close up further about it, and so raise its levels. A formation energy has the Fermi level at the conduction edge, counts O from ½O₂ and H from ½H₂ at rest, and has Kumagai and Oba's correction for a charge's images. A level (q/q′) is the Fermi level at which those charges tie. Levels are counted from the same method's conduction edge in the perfect cell, with its atoms at rest, so a negative one is in the gap and a positive one in the band. That edge is at Γ, from a 2×2×2 mesh. Electrons that spread over more than a quarter of the atoms are the band's, and give no value. Atoms' shares and charges, lengths and harmonic wavenumbers are r²SCAN's. A free energy adds the ideal gas and three modes for each atom that comes or goes, and no other change in the film's vibrations or edges. To see whether the glass itself had relaxed, each full shell's form was undone, with any missing O put back in the best of up to 25 holes. A form one hop away wasn't, and may include such a gain. It's the end of one of the lowest few hops, and others may end lower. In, Ga and Zn count as bonded to O within 2.65, 2.35 and 2.5 Å, and to H within 2.45, 2.2 and 2.25. A bond to O is broken or made if it passes that by 0.15 Å on both sides. Coordinates are in Å from the O, the vacant site, the H or the middle of two H.", "film's_making": "The film is modelled by 6 cubic, periodic and stoichiometric cells of 150 atoms, with no surface and no hydrogen of their own. A learned potential cooled each from a melt, at 30 K/ps from 1,900 to 700 K, at no pressure. Most compositions were cooled more slowly, but those like this one then tend to crystallise. 2 more of this film's cells were dropped for beginning to crystallise. r²SCAN relaxed the cells to zero pressure, though a cube keeps a shear stress of about 1 GPa, and aged them: it put a vacancy (neutral, and +2) or a proton at each O, or a hydride beside each metal atom, relaxed, undid that and relaxed again, and kept any form that was over 0.04 eV lower with no O–O or metal–metal bond. A wider search can still find lower ones. A sputtered or ALD film isn't made so, and its structure may differ.", "known_errors": "At 34 sites r²SCAN's search was repeated with twice the effort and another seed. Of their 60 forms, 49 kept their energy within 0.05 eV. Seven came out lower, by up to 0.4 eV (about 30% of r²SCAN's gap), and four higher, by up to 0.75. Forms in five compositions were relaxed again in cells eight times as large, in r²SCAN at the lower cutoff and with no new search. Some bare vacancies then gave their electrons to the band, and fell by 0.4 to 1.5 eV (30% of r²SCAN's gap or more), so the small cell can hold forms that a film wouldn't. They were all three neutral ones whose filled level lay within 0.3 eV of the conduction edge, three of 13 from there to 0.7, and seven of nine at +1 within 0.6, but none of 13 deeper forms. With electrons kept at the defect, 39 levels moved by 0.05 eV (root mean square; 4% of that gap), and 81 formation energies by 0.06, but 20 others, in which more than five atoms move over 0.5 Å, by 0.18 (15%). At the same structures, 16 r²SCAN levels differed in VASP by 0.04 eV, and 40 formation energies by 0.07 (root mean squares; 3 and 5% of the gap). From each method's conduction edge, 29 levels lay on average 0.57 eV higher in r²SCAN than in the RPA with G₀W₀'s edge, and 0.40 higher in HSE06 (19 and 14% of G₀W₀'s gap). DD-PBE0's and HISS's differed from the RPA's by 2 and 5% of it (root mean squares), though their gaps are 17% wider. Where the ionised vacancy barely stays at its site, how far it settles depends on the search. ", "lab_check": "We found no measured thermodynamic level or formation energy of this defect in an amorphous film, so those and their trends with composition are unchecked. In crystalline ZnO, each method makes the vacancy deep, with no stable +1 charge, as is observed. Its filled level's depth there was 32% (1.0 eV) less than its absorption peak's energy in HSE06, which misses our bar of 0.8 eV, and 9 to 11% less in DD-PBE0 and HISS. With no bar set, 53 neutral vacancies' filled levels in amorphous InGaZnO₄ were compared with the mean optical depths of states in two sorts of transistor, which were put down to vacancies only by comparison with DFT. On average HSE06's were 17 and 31% too shallow, DD-PBE0's 36 and 13% too deep, and HISS's within 15%. HSE06's gap of amorphous InGaZnO₄ is 21% under measured ones, and DD-PBE0's and HISS's are 8 to 9% over.", "cell": {"atoms": "In12 Zn60 O78", "side_Å": 12.22, "film's_density_g/cm³": 5.92}, "site": "cell 6, site 99 (InZn3), an O that was chosen at random, apart from its cell's others, but its defect then led to a lower form of the cell, in which it needn't be a typical one", "that_O_in_the_perfect_film": {"its_metals_(and_how_many_O_each_has)": "Zn at 1.94 Å (4 O), Zn at 1.98 Å (4 O), Zn at 2.00 Å (4 O), In at 2.19 Å (5 O)", "Bader_charge_e": -1.29, "electron's_potential_energy_over_the_mean_at_O_eV": 0.1, "atoms_within_3.5_Å_xyz": "O 0.00 0.00 0.00; Zn -0.74 1.67 0.65; Zn -0.64 -0.24 -1.86; Zn -0.86 -1.67 0.68; In 1.96 0.95 -0.17; O -1.77 -1.77 -1.07; O 0.73 2.63 -0.36; O 2.35 0.11 1.76; O -0.42 1.58 2.56; O 0.70 -2.75 1.18; O -1.00 1.67 -2.39; O 2.77 -0.60 -1.32; O 0.66 -1.35 -2.86; Zn 1.09 0.52 3.17; In 2.69 -1.91 1.11; O -2.49 2.39 0.50"}, "cell's_gap_eV": {"r²SCAN": 1.08, "HSE06": 2.21, "DD-PBE0": 2.92, "HISS": 3.1, "HSE06, relaxed": 2.26}, "calculated_static_permittivity_in_the_correction": 12.1, "charges": [{"charge": "+2", "starting_structures": "27", "film's_change": {"furthest_move": "O by 1.64 Å", "move_over_0.5_Å": "4 O, 5 Zn and 1 In", "bonds_broken": "8 Zn–O", "bonds_made": "1 In–O and 7 Zn–O"}, "atoms_within_3.5_Å_xyz": "O -1.64 -0.37 -0.18; Zn -0.81 1.43 0.55; Zn -0.53 -0.13 -1.85; O 1.56 -0.54 -1.68; Zn -1.29 -2.00 0.84; O 0.69 2.41 -0.37; O 2.24 0.23 1.41; In 2.34 1.19 -0.70; O -0.46 1.46 2.46; O 0.52 -2.61 1.23; O -1.02 1.73 -2.45; Zn 1.13 0.50 3.01; In 2.53 -1.86 1.15; O -0.60 -1.78 -2.92", "formation_energy_eV": {"r²SCAN": 2.5, "HSE06": 2.77, "DD-PBE0": 3.42, "HISS": 4.02, "HSE06, relaxed": 2.8}, "of_which_the_images'_correction_in_r²SCAN_eV": 0.47}, {"charge": "+1", "starting_structures": "5, of which 4 gave electrons to the conduction band", "trapped_electrons": {"of_the_highest_filled_level": "Zn with 3 O has 20% (and gains 0.33 e), Zn with 3 O has 18% (and gains 0.25 e)", "closest_of_those_metals": "Zn–Zn at 2.75 Å, against 3.34 in the perfect film"}, "film's_change": {"furthest_move": "O by 1.37 Å", "move_over_0.5_Å": "3 O, 3 Zn and 1 In", "bonds_broken": "1 In–O and 4 Zn–O", "bonds_made": "1 In–O and 3 Zn–O"}, "trapped_electrons'_Kohn–Sham_level_eV": {"r²SCAN": -0.37, "HSE06": -0.91, "DD-PBE0": -1.58, "HISS": -1.44, "HSE06, relaxed": -0.91}, "formation_energy_eV": {"r²SCAN": 3.41, "HSE06": 3.54, "DD-PBE0": 3.88, "HISS": 4.37, "HSE06, relaxed": 3.57}, "of_which_the_images'_correction_in_r²SCAN_eV": 0.14}, {"charge": "0", "starting_structures": "35, of which 9 gave electrons to the conduction band", "trapped_electrons": {"of_the_highest_filled_level": "Zn with 2 O has 20% (and gains 0.63 e), Zn with 3 O has 16% (and gains 0.44 e)", "closest_of_those_metals": "Zn–Zn at 2.43 Å, against 3.34 in the perfect film"}, "film's_change": {"furthest_move": "O by 0.90 Å", "move_over_0.5_Å": "1 O and 2 Zn", "bonds_broken": "3 Zn–O", "bonds_made": "2 Zn–O"}, "atoms_within_3.5_Å_xyz": "Zn -0.46 -1.16 0.35; Zn -0.62 1.25 0.57; Zn -0.68 -0.18 -2.00; In 2.31 1.23 -0.29; O 0.71 2.52 -0.38; O -1.70 -1.71 -1.11; O 0.63 -2.56 1.05; O 2.54 -0.63 -1.15; O 2.41 0.28 1.65; O -0.36 1.61 2.49; O -0.98 1.68 -2.45; O -2.29 2.21 0.45; O 0.62 -1.34 -2.91; In 2.72 -1.76 0.95; Zn 1.18 0.59 3.12", "trapped_electrons'_Kohn–Sham_level_eV": {"r²SCAN": -0.54, "HSE06": -1.19, "DD-PBE0": -1.87, "HISS": -1.72, "HSE06, relaxed": -1.22}, "formation_energy_eV": {"r²SCAN": 3.46, "HSE06": 3.32, "DD-PBE0": 3.34, "HISS": 3.8, "HSE06, relaxed": 3.32}}], "level_(+2/0)_from_the_conduction_edge_eV": {"r²SCAN": 0.48, "HSE06": 0.28, "DD-PBE0": -0.04, "HISS": -0.11, "HSE06, relaxed": 0.26}, "stable_charge_at_the_conduction_edge,_before_any_hop": {"r²SCAN": "+2", "HSE06": "+2", "DD-PBE0": "0", "HISS": "0", "HSE06, relaxed": "+2"}, "those_methods_agree_on_it": false, "levels_with_every_charge_at_the_chosen_site_eV": {"(+2/+1)": {"r²SCAN": 0.92, "HSE06": 0.78, "DD-PBE0": 0.46, "HISS": 0.35, "HSE06, relaxed": 0.77}, "(+1/0)": {"r²SCAN": 0.04, "HSE06": -0.22, "DD-PBE0": -0.55, "HISS": -0.56, "HSE06, relaxed": -0.25}}, "correlation_energy_U_there,_the_second_electron's_level_less_the_first's_eV": {"r²SCAN": -0.87, "HSE06": -1.0, "DD-PBE0": -1.0, "HISS": -0.91, "HSE06, relaxed": -1.02}, "notes": ["Adding this defect and undoing it lowered the cell by 0.29 eV in r²SCAN, so the search began again from the lower cell, in which the chosen O may have moved, and all values are counted from that.", "At charge +2, the film doesn't go back once the defect is undone, but in r²SCAN stays 0.62 eV over where it began.", "At charge +1, in r²SCAN, the highest filled level lies over the conduction edge or within 0.6 eV of it, so in a larger cell the band may take its electrons.", "At charge 0, the film doesn't go back once the defect is undone, but in r²SCAN stays 0.10 eV over where it began."], "note_on_the_runs": "A run of rough relaxations has up to four, with the time of all and the steps of the longest.", "run_times": ["rough r²SCAN relaxations of a search, in our DFT code, 63 runs (149 to 150 atoms): 28 to 719 s each on 8 vCPUs (AMD EPYC, Intel Xeon).", "relaxations with a learned potential, and not DFT, 4 runs (149 atoms): 4 to 5 s each on one shared H100.", "r²SCAN relaxation and single point, in our DFT code, 7 runs (149 to 150 atoms): 115 to 273 s each on 8 vCPUs (AMD EPYC, Intel Xeon).", "single points in HSE06, DD-PBE0, HISS, with the search for lower states, in our DFT code, 4 runs (149 to 150 atoms): 37 to 114 s each on one H100.", "HSE06 relaxation and single point, in our DFT code, 4 runs (149 to 150 atoms): 19 to 56 s each on one H100.", "rough r²SCAN relaxations of a search, in our DFT code, 5 runs (149 atoms): 78 to 711 s each on 4 vCPUs (AMD EPYC, Intel Xeon).", "the molecule O₂ in each method, in our DFT code (2 atoms): 44 s on one H200.", "r²SCAN force constants by finite differences, in our DFT code (150 atoms): 159 s on 8 vCPUs (AMD EPYC).", "single points in r²SCAN, HSE06, DD-PBE0, HISS, with the search for lower states, in our DFT code (150 atoms): 107 s on one H100.", "single points in HSE06, with the search for lower states, in our DFT code (150 atoms): 36 s on one H100."]}